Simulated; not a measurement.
{"formula": "LaTa3O9", "space_group": "C2/m", "property": "orbital make-up of the electronic states", "method": {"name": "r²SCAN, with Löwdin's projections of the states", "program": "our DFT code", "known_error": "In our tests on 61 crystals, our DFT code and VASP agreed within 0.05 eV on a centre and 1 point on a share nine times in ten, but another choice of orbitals often changes a share by 10 to 60% of itself, and typically moves a centre by 0.1 eV, or by 0.3 for an early metal's d and 0.7 for a metal's p."}, "notes": ["Our DFT code projects the states on free atoms' orbitals, made orthogonal by Löwdin's method, and our own script averages over energy, so counts and shares are approximate.", "A shell's centre is the mean energy of the middle 80% of its filled states, over all its element's atoms, and its marks are the means around their 10% and 90% points. Its count includes its share of the bonds, so a formally empty shell has one too.", "What a shell has below the lowest energy that is counted, as in the 2s bands of N, O and F, is left out, so its count can be short.", "Energies are from the valence-band top, and states are counted down to −12 eV. A shell may have gaps between its marks, so its centre is a mean and needn't be a level. Weight in a distant band can pull a mark far out, and the centre too.", "The shares of the highest filled and the lowest empty state are means over any states that are degenerate with them. Those within 0.3 eV can differ, since a flatter band nearby can outweigh that state.", "The rest of the states lies in shells that aren't named, such as most elements' outer s, or in no orbital, as between the atoms. Most metals' empty p shells aren't projected on, so their neighbours' counts and shares take in part of that weight.", "The d shell of La is wide enough to take in part of the neighbours' states, so its weight in the filled states can be too high.", "The f shell of La is empty in the free atom, so its count is mixed in from other states, and its weight in the filled states depends much on the projection.", "These states are calculated without spin–orbit coupling, which would split Ta 5d.", "The remaining notes are on the crystal's structure and ground state.", "The gap in r²SCAN is typically 20 to 30% too narrow, by our tests."], "values": {"filled_shells": {"La 5d": {"electrons_per_atom": 1.0, "centre_eV": -2.86, "lower_mark_eV": -4.8, "upper_mark_eV": -1.0}, "La 4f": {"electrons_per_atom": 0.2, "centre_eV": -1.7, "lower_mark_eV": -3.9, "upper_mark_eV": -0.4}, "Ta 5d": {"electrons_per_atom": 2.3, "centre_eV": -3.92, "lower_mark_eV": -5.5, "upper_mark_eV": -2.2}, "O 2p": {"electrons_per_atom": 4.9, "centre_eV": -2.45, "lower_mark_eV": -4.9, "upper_mark_eV": -0.6}}, "shares_within_0.3_eV_of_the_valence_band_top_percent": {"O 2p": 97, "La 4f": 1, "La 5d": 1, "Ta 5d": 1, "the rest": 1}, "shares_within_0.3_eV_of_the_conduction_band_bottom_percent": {"Ta 5d": 91, "O 2p": 4, "La 4f": 2, "La 5d": 2, "the rest": 1}, "shares_of_the_highest_filled_state_percent": {"O 2p": 98, "La 4f": 1, "the rest": 1}, "shares_of_the_lowest_empty_state_percent": {"Ta 5d": 94, "La 5d": 3, "O 2p": 2, "the rest": 1}}, "structure": {"cell": {"a": 16.651, "b": 5.541, "c": 9.689, "beta": 125.02}, "sites": [["La", "4i", 0.1681, 0, 0.0008], ["Ta", "4i", 0.0846, 0, 0.2518], ["Ta", "4i", 0.2473, 0, 0.734], ["Ta", "4i", 0.424, 0, 0.26], ["O", "2a", 0, 0, 0], ["O", "2d", 0, 0.5, 0.5], ["O", "4i", 0.1656, 0, 0.4963], ["O", "4i", 0.3248, 0, 0.0004], ["O", "8j", 0.0091, 0.2406, 0.7673], ["O", "8j", 0.165, 0.2412, 0.233], ["O", "8j", 0.1734, 0.2495, 0.7703]], "relaxed_in": "r²SCAN", "starting_structure": "a calculated one from the Materials Project"}, "ground_state": {"method": "r²SCAN", "program": "our DFT code", "energy_above_hull_meV_per_atom": 16, "magnetic_order": "none"}, "notes_on_the_results": {"notes": ["The remaining notes are on the crystal's structure and ground state.", "The crystal lies 16 meV per atom above another structure of this formula, one built by analogy with a form of PrTa₃O₉, in space group P2_1/m.", "Another structure of this formula, a measured one (COD 1540895) in space group Pnma, lies 12 meV per atom below the crystal."]}, "run_times": {"this_property": ["Our DFT code, r²SCAN single point with density of states (26 atoms, 5×5×5 k-mesh, 12×12×12 k-mesh for the density of states): 2.0 min on 16 vCPUs (AMD EPYC)."]}}